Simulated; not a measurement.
{"formula": "BaRuRhGe2", "space_group": "I-4m2", "property": "surface energy and work function", "of": {"face": "(1 0 3)", "terminations": ["Ru, with Ge at 0.58 Å beneath it as cut", "Rh, with Ge at 0.58 Å beneath it as cut"]}, "method": {"name": "r²SCAN on a slab", "program": "dft", "known_error": "In our r²SCAN tests, work functions were 0.2 eV too low on average and up to 0.7 (37 faces of 16 crystals), and five elements' mean surface energies within 21% of measurement; compounds' are untested."}, "notes": ["The surface stress is rough: in our test on one face of a metal, it went from 0.8 to 1.9 N/m with the mesh and the thickness.", "The cut breaks 10.8 Ba–Ge (3.49 Å), 8.1 Ba–Rh (3.58 Å), 8.1 Ba–Ru (3.58 Å), 5.4 Ru–Rh (3.03 Å), 2.7 Rh–Ge (2.43 Å) and 2.7 Ru–Ge (2.43 Å) bonds per nm², for the two new faces together.", "The slab's two sides differ, so its energy and stress are their means, and any pair of numbers is in the order of the terminations.", "The slab is bare and stoichiometric. A learned potential (PET-OMat) chose its cut and starting positions, from which r²SCAN relaxed it, with its middle held. A reconstruction may have been missed, and no other thickness was tried."], "structure": {"cell": {"a": 4.291, "c": 11.485}, "sites": [["Ba", "2a", 0, 0, 0], ["Ru", "2c", 0, 0.5, 0.25], ["Rh", "2d", 0, 0.5, 0.75], ["Ge", "4e", 0, 0, 0.349]], "relaxed_in": "r²SCAN", "starting_structure": "a calculated one from the Alexandria database", "slab": {"atoms": 25, "thickness_A": 14.3, "surface_cell": {"a": 4.29, "b": 8.89, "gamma": 104.0}}}, "values": {"mean_surface_energy_J_per_m2": 1.14, "work_function_eV": [3.59, 3.58], "mean_tensile_surface_stress_averaged_over_directions_N_per_m": 0.5, "outer_atoms_move_out_from_slab_middle_A": [{"Ru": -0.33}, {"Rh": -0.39}]}, "ground_state": {"method": "r²SCAN", "program": "dft", "energy_above_hull_meV_per_atom": 0, "magnetic_order": "none"}, "run_times": {"this_property": ["The learned potential PET-OMat, first guess at the structure, which DFT may not use (5 atoms): 11 s on 4 vCPUs (AMD EPYC).", "The learned potential PET-OMat, screening and relaxations of candidate slabs, 3 runs (at most 112 atoms): from 33 s (1 face) to 2.2 min (12 faces) on 16 vCPUs (AMD EPYC), summing to 3.5 min.", "r²SCAN relaxation in a fixed cell, 4 runs (cell with vacuum): from 43 s (20 atoms, 81 k-points, 5 steps) to 94 s (30 atoms, 36 k-points, 5 steps) on 16 vCPUs, summing to 4.5 min.", "r²SCAN single point, 6 runs: from 36 s (10 atoms, 972 k-points) to 87 s (40 atoms, 63 k-points, cell with vacuum) on 16 vCPUs, summing to 5.0 min.", "r²SCAN single point, 2 runs (5 atoms): 1.8 min (2,873 k-points) and 2.4 min (2,093 k-points) on 4 vCPUs (Intel Xeon).", "Together these used 3.7 vCPU-hours.", "These runs were for 4 cuts of its faces together."]}}